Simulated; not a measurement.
{"formula": "Ca5AgAl2", "space_group": "I4/mcm", "property": "optical response and colour of a metal", "method": {"name": "r²SCAN", "program": "dft", "known_error": "In our tests on 21 metals, its reflectance near 633 nm missed the measured one by 4 percentage points in the median, but by 19 to 28 in copper, TiN and AuAl₂, and in an earlier test by 38 in VN."}, "notes": ["The spectrum is that of independent particles, without local fields or spin–orbit coupling. The free electrons' damping isn't calculated, but taken as 0.1 eV. The transitions between bands are smeared by 0.1 eV, and their lifetimes, which would smooth peaks and dips, are left out.", "A reflectance is a flat surface's at normal incidence, and the colour is that of its mirror reflection in daylight. They and ε are means over polarisations. The film is free-standing and has that mean ε, and the sunlight is AM1.5G. The sphere is far smaller than the wavelength, and a value for a range is a mean over photon energy.", "The lowest plasmon is taken as the first energy at which ε₁ rises through zero with an ε₂ under 2, or under 5 if that zero is sharp. The strongest peak of energy loss can lie far higher. Over 8 eV ε₁ often grazes zero, so the plasmon can be many eV wide, and another zero could have counted. Its energy hasn't been tested against measurement."], "structure": {"cell": {"a": 8.156, "c": 14.794}, "sites": [["Ca", "4c", 0, 0, 0], ["Ca", "16l", 0.1712, 0.6712, 0.1438], ["Ag", "4a", 0, 0, 0.25], ["Al", "8h", 0.3846, 0.8846, 0]], "relaxed_in": "r²SCAN", "starting_structure": "a calculated one from the Alexandria database"}, "values": {"unscreened_plasma_energy_of_free_electrons_eV": 2.46, "least_unscreened_plasma_energy_over_polarisations_eV": 2.33, "polarisation_of_plasmon_and_onset": "along c", "lowest_plasmon_eV": 10.32, "interband_onset_eV": null, "reflectance_percent": {"450 nm": 69, "550 nm": 72, "633 nm": 70, "650 nm": 69}, "permittivity_at_633_nm": {"ε1": -11, "ε2": 11}, "interband_ε2": {"0.5 eV": 83, "0.75 eV": 40, "1 eV": 25, "1.25 eV": 34, "1.5 eV": 19, "2 eV": 11, "3 eV": 2.0, "5 eV": 4.1}, "plasmonic_quality_−ε1/ε2_at_633_nm": 0.99, "colour_CIELAB": {"L*": 88, "a*": -2, "b*": 2, "C*": 3}, "sunlight_absorbed_by_an_opaque_piece_percent": 31, "daylight_through_a_10_nm_film_percent": 43, "width_of_hyperbolic_range_eV": 0.0, "absorption_of_a_small_sphere_in_water_um2_per_um3": {"400 to 700 nm": 52, "700 to 1350 nm": 5.5}, "mean_interband_ε2_from_800_to_2500_nm": 37}, "ground_state": {"method": "r²SCAN", "program": "dft", "energy_above_hull_meV_per_atom": 44, "magnetic_order": "none"}, "notes_on_the_results": {"notes": ["The free electrons' plasma energy is 2.46 eV (2.3 across c and 2.7 along c). The plasmon is given for light polarised along c, where the crystal conducts best. That polarisation's ε₁ first rises through zero at 3.74 eV, but with an ε₂ of 2.6 that is too damped to count as a plasmon. With such a loss a zero counts only if its width is under a fifth of its energy, and this one's width is 1.76 eV. The lowest zero that is sharp, or has little loss, is the plasmon at 10.32 eV.", "Up to 8 eV, the mean ε₂ of the transitions between bands has a local peak of 4.4 at 5.2 eV. For light polarised along c, the ε₂ of the transitions between bands is already over 1 at 0.3 eV, the lowest energy that is looked at, so no onset is given. A clear window, in which it stays under 1 just above the plasmon, is looked for only where the plasmon lies under 5 eV.", "At 633 nm, depending on the polarisation, it reflects 72% across c and 66% along c, a contrast of 6 points.", "Between 0.5 and 5 eV, a small sphere of it in water absorbs with its most prominent peak at 3.02 eV, where its cross-section for each volume is 149 μm² per μm³ and ε is −3.9 + 2.0i for the polarisation that absorbs most. The sphere's plasmon needs ε₁ near −3.5 and a small ε₂.", "From 4.02 eV to 4.40 eV, ε₁ is negative for one polarisation and positive for another, and that is the widest of several such stretches. But to count as hyperbolic it has to be larger in size than ε₂ in both, and no such range is 0.05 eV wide. Within that stretch it comes nearest at 4.16 eV, where ε is 0.90 + 3.9i across c and −0.50 + 3.4i along c."]}, "run_times": {"this_property": ["r²SCAN single point with independent-particle optics (16 atoms, 147 k-points, 259 bands, k·p interpolation between the k-points): 3.0 min on 4 vCPUs (AMD EPYC)."]}}